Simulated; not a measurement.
{"formula": "SrZnF4", "space_group": "I4_1/a", "property": "doping limits", "method": {"name": "r²SCAN supercells of the charged native defects, at one k-point, corrected for their size, and set against HSE06's band edges", "program": "VASP 6.6.1, with our DFT code for the band edges and the permittivity, and pydefect 0.10.1 for the correction", "known_error": "Where two crystals' limits differed by 0.75 eV or more, the one with the lower value had reached the higher measured carrier density in 26 of 26 p-type pairs, mostly against three oxides, and 36 of 47 n-type ones, and in wide gaps the limits can be too hopeful by 0.7 eV or more."}, "notes": ["The limits are from vacancies of Sr, Zn and F; the vacancy of a whole ZnF₄ ion; interstitial Sr, Zn and F; the antisites F on Sr, F on Zn, Sr on F and Zn on F. Net charges are in brackets, with any spin. With its electrons paired, each is taken at its usual charges, or, if it has none, at growing charges of both signs, up to one that is too great for it, and beyond 4 only as far as its ions' full charges lead. Unpaired electrons are tried where one of those states has a level for them. A listed state needn't be the defect's stable one anywhere in the gap, and at a high charge may include carriers that the host traps beside it. No molecular ion was calculated as an interstitial. The supercell has 60 atoms, and its images lie 10.4 Å apart. There, at one mean-value k-point, away from Γ, VASP relaxed 57 defect structures with PBEsol, and then, with r²SCAN, each defect's best at each charge that it held. A relaxation stops, often at its first step in the second functional, once it is predicted to gain under 4 meV more in the first or 8 meV in the second, and that gain is counted. One that runs out of steps may have up to 50 meV left. The size correction (after Kumagai and Oba) uses a static permittivity of 8.0 to 11.6 by axis.", "A limit is the Fermi level at which the first of these native defects costs nothing, and says nothing of whether a dopant dissolves or is shallow. The growth may be as rich in F as the element is at 0 K, and isn't limited by the hot gas.", "The remaining notes are on the crystal's structure and ground state.", "The gap of a halide in r²SCAN is typically 25 to 35% too narrow, by our tests."], "caution": "Some of these results are doubtful; see the notes after them.", "structure": {"origin_choice": 2, "cell": {"a": 5.445, "c": 11.635}, "sites": [["Sr", "4a", 0, 0.25, 0.125], ["Zn", "4b", 0, 0.25, 0.625], ["F", "16f", 0.1638, -0.0036, 0.7103]], "relaxed_in": "r²SCAN", "starting_structure": "a measured one from the Crystallography Open Database"}, "values": {"host_band_gap_eV": 7.6, "p_type_limit_above_valence_band_eV": 0.31, "n_type_limit_below_conduction_band_eV": 1.63, "growth_for_these_limits": "the best for each doping", "are_only_lower_bounds": true}, "ground_state": {"method": "r²SCAN", "program": "our DFT code", "energy_above_hull_meV_per_atom": 17, "magnetic_order": "none"}, "notes_on_the_results": {"notes": ["Aligned by the mean electrostatic potential, HSE06's valence-band top lies 1.23 eV below r²SCAN's, and its conduction-band bottom 0.48 eV above r²SCAN's, whose gap is 5.89 eV with the supercell's settings. The chemical potentials are bounded by the crystal's competing phases, calculated in our DFT code with r²SCAN at 0 K. Any lower form of its own formula is ignored. These energies put the crystal 17 meV per atom above its competing phases of other formulas, which is within the functional's error, so it is taken as level with them, which narrows the chemical potentials' range or fixes them.", "p-type limit: 0.31 eV, counted from the valence-band top into the gap. With the Fermi level there, interstitial Zn (2+) costs nothing. This is with chemical potentials, counted from the elements at 0 K, of −12.72 eV for Sr, −7.77 eV for Zn and 0.00 eV for F, in equilibrium with F₂, solid SrF₂ from the Materials Project and solid ZnF₂ from the Materials Project.", "In that growth, with the Fermi level at the valence-band top, the formation energies, in the order in which the donors would pin it, are −0.63 eV for interstitial Zn (2+), −0.16 eV for interstitial F (+), −0.14 eV for the F vacancy (+), −0.15 eV for Zn on F (3+), 0.06 eV for the ZnF₄ vacancy (2+), 0.13 eV for interstitial Sr (2+), 4.87 eV for Zn on F (2+, spin 1/2), 3.01 eV for F on Sr (+), 6.47 eV for interstitial Zn (+, spin 1/2) and 8.75 eV for Zn on F (+). For Sr on F (+) and Sr on F (3+) there is only a rough estimate from PBEsol, by which each would pin the Fermi level later. Interstitial Zn (2+) has 6 F at 1.96 to 2.09 Å, and one Zn atom has moved 0.8 Å away from it.", "n-type limit: 1.63 eV, counted from the conduction-band bottom into the gap. With the Fermi level there, interstitial F (−) costs nothing. This is with chemical potentials, counted from the elements at 0 K, of −4.95 eV for Sr, 0.00 eV for Zn and −3.89 eV for F, in equilibrium with elemental Zn, solid SrF₂ from the Materials Project and solid ZnF₂ from the Materials Project.", "In that growth, with the Fermi level at the conduction-band bottom, the formation energies, in the order in which the acceptors would pin it, are −1.63 eV for interstitial F (−), −2.91 eV for the Sr vacancy (2−), −4.31 eV for F on Sr (3−), −2.46 eV for the Zn vacancy (2−), 0.25 eV for the F vacancy (−), 1.38 eV for F on Zn (2−, spin 1/2), 1.47 eV for F on Sr (2−, spin 1/2), 1.57 eV for Zn on F (−), 4.13 eV for the Sr vacancy (−, spin 1/2), 4.21 eV for the Zn vacancy (−, spin 1/2), 6.76 eV for F on Zn (−) and 7.30 eV for F on Sr (−). For F on Zn (3−), Sr on F (−), Sr on F (3−) and Zn on F (3−) there is only a rough estimate from PBEsol, by which each would pin the Fermi level later. Interstitial F (−) has 2 Zn at 2.03 to 2.10 Å and 2 Sr at 2.64 to 2.92 Å, and 3 F atoms have moved 0.6 to 0.8 Å away from it.", "HSE06 often falls short in a gap this wide. DD-RSH-CAM, a hybrid whose exact exchange follows the crystal's screening in r²SCAN, puts the band edges 11.9 eV apart, by our DFT code and without spin–orbit coupling. With its edges in place of HSE06's, the same defects would give a p-type limit of 3.45 eV and an n-type limit of 2.74 eV. That can't be trusted across so large a difference, but the limits from HSE06 are probably too hopeful.", "The F vacancy (2+), interstitial F (2+), interstitial Zn (3+), F on Sr (3+), F on Sr (2+) and F on Zn (+) are left out, since each doesn't hold that charge here, and takes electrons from the valence band or from distant atoms. Whether a defect holds a charge was tested only in PBEsol or r²SCAN, so a state that is left out might be held with the Fermi level between r²SCAN's band edge and HSE06's. The p-type limit lies beyond r²SCAN's own band edge, so such a state could pin the Fermi level sooner. One of the runs for F on Sr (3+) gave no usable energy, so a cheaper form may have been missed. A hole or an electron in a wide orbital that is made of a band's own states is taken to move with that band's edge from r²SCAN to HSE06. The formation energies above include that change, which is 0.48 eV for interstitial Zn (+, spin 1/2), 2.46 eV for F on Sr (+), 1.23 eV for the Sr vacancy (−, spin 1/2) and 1.23 eV for the Zn vacancy (−, spin 1/2).", "A self-trapped hole in the perfect crystal, which isn't counted here, costs nothing with the Fermi level 1.53 eV above the valence-band top, so by this method it pins the Fermi level there first.", "Another form of this crystal is 2 meV per atom lower, so this one may be unstable to a distortion that this supercell can't hold."]}, "run_times": {"this_property": ["Our DFT code, r²SCAN single point (12 atoms, 75 k-points): 8 s on 4 vCPUs (AMD EPYC).", "Our DFT code, HSE06 single point with band energies (12 atoms, 32 k-points, bands at 1 k-point): 25 s on 16 vCPUs (AMD EPYC).", "Our DFT code, r²SCAN single point with band energies (12 atoms, 128 k-points, bands at 4 k-points): 9 s on 4 vCPUs (AMD EPYC).", "Our DFT code, r²SCAN DFPT Γ-point phonons, permittivity and Born charges with their ground state (12 atoms, 75 k-points, further k-points of its own for the field's response): 16 s on 16 vCPUs (AMD EPYC).", "pydefect, finite-size charge corrections, 78 runs: 2 to 4 s each on 4 vCPUs, summing to 3.5 min.", "Our DFT code, r²SCAN DFPT permittivity and Born charges with their ground state (12 atoms, 75 k-points, further k-points of its own for the field's response): 8 s on 16 vCPUs (AMD EPYC).", "Our DFT code, RPA@r²SCAN dielectric matrix at one q-point with its ground state (12 atoms, 4 k-points, 720 empty bands, 150 eV screening cutoff): 15 s on 16 vCPUs (AMD EPYC).", "Our DFT code, DD-RSH-CAM single point (12 atoms, 32 k-points): 23 s on 16 vCPUs (AMD EPYC).", "Our DFT code, DD-RSH-CAM's screened stand-in single point with band energies (12 atoms, 32 k-points, bands at 1 k-point): 32 s on 16 vCPUs (AMD EPYC).", "Its runs, timed or not, include those on the perfect crystal, and any on an element, but not those behind its hull of competing phases."]}}